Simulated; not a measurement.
{"formula": "NbCr2", "space_group": "Fd-3m", "property": "the elastic constants, and the bulk, shear and Young's moduli", "method": {"name": "small strains, starting from the crystal as relaxed in RPBE", "program": "our DFT code", "run_in": "RPBE", "as_run": ["Our DFT code strained the relaxed crystal, in RPBE."], "in_general": "The cell is strained slightly along each independent direction, its atoms are relaxed, and the elastic constants are read from the stresses, in the ground state's own method and magnetic order. The moduli are Hill's means for a dense polycrystal at 0 K. They say how a perfect crystal gives at first, and nothing of when it yields or breaks. Our DFT code, VASP or ABINIT gives the forces and stresses, and our own scripts fit the constants to them. Outside our DFT code they also relax the atoms, and they correct VASP's stress for its cutoff."}, "notes": ["Our DFT code strained the relaxed crystal, in RPBE."], "values": {"bulk_modulus_in_GPa": 217, "shear_modulus_in_GPa": 64, "Young's_modulus_in_GPa": 174}, "structure": {"origin_choice": 2, "cell": {"a": 6.988}, "sites": [["Nb", "8a", 0.125, 0.125, 0.125], ["Cr", "16d", 0.5, 0.5, 0.5]], "relaxed_in": "RPBE", "starting_structure": "a measured one from the Crystallography Open Database"}, "notes_on_the_results": {"notes": ["Elastic constants in GPa (atoms relaxed under strains of about 2%): C₁₁ = 291, C₁₂ = 180, C₄₄ = 69.6.", "A polycrystal, by Hill's mean: bulk modulus 217 GPa, shear modulus 63.6 GPa, Young's modulus 174 GPa, Poisson's ratio 0.37."]}, "run_times": {"this_calculation": ["Our DFT code, RPBE relaxation in a fixed cell for the elastic constants, 2 runs (6 atoms, 14×14×14 k-mesh, 3 steps): 13 to 32 s each on 16 vCPUs."]}}